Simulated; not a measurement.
{"formula": "C16H15ClN2O2S", "space_group": "P-1", "property": "electric field gradients and quadrupole couplings", "method": {"name": "r²SCAN+rVV10", "program": "dft", "known_error": "In our tests on 74 crystals, 83 quadrupole couplings of various elements lay typically 10% from the measured ones, and within 25% four times in five, though small ones can be far off."}, "notes": ["The gradients are for atoms at rest. Vzz is the tensor's principal value of largest size. A coupling is the size of eQVzz/h, for the isotope's tabulated quadrupole moment Q (Stone, IAEA, INDC(NDS)-0833, 2021). A site's number counts its element's sites in the structure's order.", "Our tests had no ²H, and no ¹⁴N in a molecule. Where water or a CH₃, NH₃ or NH₄ group turns, a measured coupling is an average, and can be far smaller.", "The remaining notes are on the crystal's structure and ground state.", "In a crystal of molecules, the gap in r²SCAN+rVV10 was typically 35 to 45% narrower than by G₀W₀ in our tests."], "caution": "Some of these results are doubtful; see the notes after them.", "structure": {"cell": {"a": 7.138, "b": 9.092, "c": 11.898, "alpha": 84.54, "beta": 85.32, "gamma": 71.79}, "sites": [["C", "2i", -0.001, 0.0151, 0.2362], ["C", "2i", 0.0165, 0.2774, 0.515], ["C", "2i", 0.0226, 0.9107, 0.1416], ["C", "2i", 0.0464, 0.9137, 0.3451], ["C", "2i", 0.0693, 0.1794, 0.612], ["C", "2i", 0.1515, 0.7164, 0.5392], ["C", "2i", 0.2134, 0.9075, 0.4003], ["C", "2i", 0.2514, 0.7663, 0.0027], ["C", "2i", 0.2685, 0.8093, 0.4974], ["C", "2i", 0.2808, 0.5586, 0.8816], ["C", "2i", 0.2808, 0.437, 0.819], ["C", "2i", 0.4009, 0.5586, 0.2672], ["C", "2i", 0.4036, 0.4373, 0.2045], ["C", "2i", 0.4517, 0.8019, 0.5537], ["C", "2i", 0.438, 0.6228, 0.8727], ["C", "2i", 0.4423, 0.3789, 0.7453], ["H", "2i", 0.0973, 0.0864, 0.221], ["H", "2i", 0.1063, 0.3498, 0.4814], ["H", "2i", 0.1543, 0.9097, 0.7604], ["H", "2i", 0.193, 0.6382, 0.6142], ["H", "2i", 0.1988, 0.1758, 0.6553], ["H", "2i", 0.1598, 0.3882, 0.8279], ["H", "2i", 0.3038, 0.9794, 0.3658], ["H", "2i", 0.3094, 0.9208, 0.101], ["H", "2i", 0.2768, 0.6041, 0.3262], ["H", "2i", 0.4178, 0.8527, 0.6357], ["H", "2i", 0.3833, 0.0723, 0.86], ["H", "2i", 0.4493, 0.2828, 0.6962], ["H", "2i", 0.4833, 0.0928, 0.1109], ["H", "2i", 0.4603, 0.1358, 0.4981], ["H", "2i", 0.4569, 0.3182, 0.43], ["O", "2i", 0.1066, 0.1457, 0.8777], ["O", "2i", 0.4792, 0.9919, 0.1464], ["N", "2i", 0.2, 0.874, 0.0819], ["N", "2i", 0.4179, 0.7402, 0.9418], ["S", "2i", 0.1001, 0.6551, 0.9789], ["Cl", "2i", 0.2127, 0.3565, 0.2239]], "relaxed_in": "r²SCAN+rVV10", "starting_structure": "a measured one from the Crystallography Open Database"}, "values": {"sites": {"C1": {"Vzz_1e21_V_per_m2": -1.1, "asymmetry": 0.62}, "C2": {"Vzz_1e21_V_per_m2": 3.04, "asymmetry": 0.11}, "C3": {"Vzz_1e21_V_per_m2": 3.64, "asymmetry": 0.64}, "C4": {"Vzz_1e21_V_per_m2": 2.44, "asymmetry": 0.81}, "C5": {"Vzz_1e21_V_per_m2": 2.44, "asymmetry": 0.23}, "C6": {"Vzz_1e21_V_per_m2": 2.63, "asymmetry": 0.17}, "C7": {"Vzz_1e21_V_per_m2": 2.55, "asymmetry": 0.19}, "C8": {"Vzz_1e21_V_per_m2": -1.29, "asymmetry": 0.6}, "C9": {"Vzz_1e21_V_per_m2": 3.05, "asymmetry": 0.3}, "C10": {"Vzz_1e21_V_per_m2": -2.22, "asymmetry": 0.08}, "C11": {"Vzz_1e21_V_per_m2": 2.62, "asymmetry": 0.37}, "C12": {"Vzz_1e21_V_per_m2": 2.47, "asymmetry": 0.29}, "C13": {"Vzz_1e21_V_per_m2": -3.16, "asymmetry": 1.0}, "C14": {"Vzz_1e21_V_per_m2": 0.58, "asymmetry": 0.7}, "C15": {"Vzz_1e21_V_per_m2": -1.67, "asymmetry": 0.48}, "C16": {"Vzz_1e21_V_per_m2": 2.65, "asymmetry": 0.11}, "H1": {"Vzz_1e21_V_per_m2": 2.72, "asymmetry": 0.02, "isotope": "2H", "quadrupole_coupling_size_MHz": 0.188, "highest_NQR_line_MHz": 0.142}, "H2": {"Vzz_1e21_V_per_m2": 2.89, "asymmetry": 0.06, "isotope": "2H", "quadrupole_coupling_size_MHz": 0.2, "highest_NQR_line_MHz": 0.153}, "H3": {"Vzz_1e21_V_per_m2": 2.74, "asymmetry": 0.01, "isotope": "2H", "quadrupole_coupling_size_MHz": 0.189, "highest_NQR_line_MHz": 0.142}, "H4": {"Vzz_1e21_V_per_m2": 2.83, "asymmetry": 0.07, "isotope": "2H", "quadrupole_coupling_size_MHz": 0.196, "highest_NQR_line_MHz": 0.15}, "H5": {"Vzz_1e21_V_per_m2": 2.9, "asymmetry": 0.07, "isotope": "2H", "quadrupole_coupling_size_MHz": 0.2, "highest_NQR_line_MHz": 0.154}, "H6": {"Vzz_1e21_V_per_m2": 2.85, "asymmetry": 0.07, "isotope": "2H", "quadrupole_coupling_size_MHz": 0.197, "highest_NQR_line_MHz": 0.152}, "H7": {"Vzz_1e21_V_per_m2": 2.81, "asymmetry": 0.09, "isotope": "2H", "quadrupole_coupling_size_MHz": 0.194, "highest_NQR_line_MHz": 0.15}, "H8": {"Vzz_1e21_V_per_m2": 2.18, "asymmetry": 0.24, "isotope": "2H", "quadrupole_coupling_size_MHz": 0.15, "highest_NQR_line_MHz": 0.122}, "H9": {"Vzz_1e21_V_per_m2": 2.84, "asymmetry": 0.07, "isotope": "2H", "quadrupole_coupling_size_MHz": 0.196, "highest_NQR_line_MHz": 0.151}, "H10": {"Vzz_1e21_V_per_m2": 2.77, "asymmetry": 0.03, "isotope": "2H", "quadrupole_coupling_size_MHz": 0.192, "highest_NQR_line_MHz": 0.145}, "H11": {"Vzz_1e21_V_per_m2": 3.78, "asymmetry": 0.12, "isotope": "2H", "quadrupole_coupling_size_MHz": 0.261, "highest_NQR_line_MHz": 0.204}, "H12": {"Vzz_1e21_V_per_m2": 2.91, "asymmetry": 0.07, "isotope": "2H", "quadrupole_coupling_size_MHz": 0.201, "highest_NQR_line_MHz": 0.155}, "H13": {"Vzz_1e21_V_per_m2": 3.47, "asymmetry": 0.13, "isotope": "2H", "quadrupole_coupling_size_MHz": 0.24, "highest_NQR_line_MHz": 0.187}, "H14": {"Vzz_1e21_V_per_m2": 2.81, "asymmetry": 0.03, "isotope": "2H", "quadrupole_coupling_size_MHz": 0.194, "highest_NQR_line_MHz": 0.147}, "H15": {"Vzz_1e21_V_per_m2": 2.8, "asymmetry": 0.03, "isotope": "2H", "quadrupole_coupling_size_MHz": 0.194, "highest_NQR_line_MHz": 0.147}, "O1": {"Vzz_1e21_V_per_m2": -14.0, "asymmetry": 0.26, "isotope": "17O", "quadrupole_coupling_size_MHz": 8.66, "highest_NQR_line_MHz": 2.56}, "O2": {"Vzz_1e21_V_per_m2": -13.6, "asymmetry": 0.79, "isotope": "17O", "quadrupole_coupling_size_MHz": 8.39, "highest_NQR_line_MHz": 2.3}, "N1": {"Vzz_1e21_V_per_m2": -5.73, "asymmetry": 0.75, "isotope": "14N", "quadrupole_coupling_size_MHz": 2.83, "highest_NQR_line_MHz": 2.65}, "N2": {"Vzz_1e21_V_per_m2": -6.48, "asymmetry": 0.47, "isotope": "14N", "quadrupole_coupling_size_MHz": 3.2, "highest_NQR_line_MHz": 2.78}, "S": {"Vzz_1e21_V_per_m2": 17.7, "asymmetry": 0.77, "isotope": "33S", "quadrupole_coupling_size_MHz": 29.7, "highest_NQR_line_MHz": 16.3}, "Cl": {"Vzz_1e21_V_per_m2": 35.2, "asymmetry": 0.12, "Vzz_axis": "towards a neighbouring C", "isotope": "35Cl", "quadrupole_coupling_size_MHz": 69.5, "highest_NQR_line_MHz": 34.8}}}, "ground_state": {"method": "r²SCAN+rVV10", "program": "dft", "energy_above_hull_meV_per_atom": 194, "magnetic_order": "none"}, "notes_on_the_results": {"notes": ["By Löwdin's projections, Cl's p orbital along the axis of Vzz holds 1.27 electrons, and the two across it 1.93 each on average. These counts move charge from anions to cations, so they compare only between sites with like neighbours, and to about 0.03 electron. In our tests such counts followed large changes of a gradient, but not always those of about 10%.", "Where the asymmetry is near 1, Vzz's sign and axis say little.", "The remaining notes are on the crystal's structure and ground state.", "Its volume ends 5% smaller than in the measured structure from which it began. The calculation leaves out thermal and zero-point expansion."]}, "run_times": {"this_property": ["r²SCAN+rVV10 single point with electric field gradients (74 atoms, 64 k-points): 35 s on 16 vCPUs (AMD EPYC).", "r²SCAN+rVV10 single point (74 atoms, 64 k-points): 40 s on 16 vCPUs (AMD EPYC).", "Together these used 20 vCPU-minutes."]}}